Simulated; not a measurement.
{"formula": "BaYZn2Ge2", "space_group": "P6_3/mmc", "property": "relaxed structure and formation energy", "method": {"name": "r²SCAN", "program": "dft", "known_error": "On alloys and other crystals with few anions or none in our tests, it missed measured formation enthalpies by 0.05 eV per atom and volumes by 1.5% on average. Its competing phases and elements may have used any of our builds. Put on one zero, their energies agreed within 0.13 meV per atom in nine of ten, but about one magnetic run in fifty ended in another state."}, "notes": ["A learned potential took the relaxation's first steps, and DFT finished it. No distortion of lower symmetry was looked for, except any that an order of spins or orbitals brings, so the crystal may be unstable against one.", "The hull is built from a list of measured and predicted phases of these elements, in the same method. Most of those were relaxed by a learned potential and then loosely by DFT, which in a few left the potential's cell as it was.", "In our tests the cohesive energies of 22 transition metals missed by 0.4 eV per atom on average, and a compound carries its elements' errors in proportion.", "The states at the Fermi level are averaged over about 0.1 eV.", "Our list of phases has no other structure of this formula, so none was compared."], "caution": "Some of these results are doubtful; see the notes after them.", "structure": {"cell": {"a": 4.26, "c": 18.04}, "sites": [["Ba", "2b", 0, 0, 0.25], ["Y", "2a", 0, 0, 0], ["Zn", "4f", "1/3", "2/3", 0.1061], ["Ge", "4f", "1/3", "2/3", 0.609]], "relaxed_in": "r²SCAN", "before_relaxation": {"source": "a calculated one, made by putting other elements into a structure from the Materials Project or the Crystallography Open Database and relaxing it with the learned potential PET-OMat", "space_group": "P6_3/mmc", "cell": {"a": 4.309, "c": 17.992}, "sites": [["Ba", "2b", 0, 0, 0.25], ["Y", "2a", 0, 0, 0], ["Zn", "4f", "1/3", "2/3", 0.1019], ["Ge", "4f", "1/3", "2/3", 0.6098]]}}, "values": {"formation_energy_eV_per_atom": -0.658, "energy_above_hull_meV_per_atom": 28, "cohesive_energy_eV_per_atom": 3.47, "band_gap_eV": 0.0, "states_at_fermi_level_per_eV_per_atom": 0.37, "unenhanced_sommerfeld_coefficient_mJ_per_K2_per_mol_of_atoms": 0.87, "density_g_per_cm3": 5.88, "volume_Å3_per_atom": 23.62, "magnetic_order": "ferromagnetic", "kind_of_order_is_decided_in_this_method": true, "net_moment_μB_per_formula_unit": 0.65, "dimensions_of_bonding": 3, "is_polar": false, "nearest_neighbours_Å": {"Zn–Ge": 2.46, "Y–Zn": 3.12, "Ba–Ge": 3.54}, "neighbours": {"Ba": "6 Ge at 3.54 Å, 6 Zn at 3.58 Å and 6 Ba at 4.26 Å", "Y": "6 Zn at 3.12 Å and 6 Ge at 3.15 Å", "Zn": "3 Ge at 2.46 Å, 3 Y at 3.12 Å and 3 Ba at 3.58 Å", "Ge": "3 Zn at 2.46 Å, 3 Y at 3.15 Å and 3 Ba at 3.54 Å"}, "lowest_mixture_of_other_formulas": [{"formula": "BaZnGe", "space_group": "P6_3/mmc", "share_of_atoms": 0.5, "formation_energy_eV_per_atom": -0.596, "structure_is_from": "the Materials Project"}, {"formula": "YZnGe", "space_group": "P6_3/mmc", "share_of_atoms": 0.5, "formation_energy_eV_per_atom": -0.776, "structure_is_from": "the Materials Project"}], "energy_above_that_mixture_meV_per_atom": 28}, "notes_on_the_results": {"notes": ["The formation energy is relative to bcc Ba, hcp Y (ferromagnetic in r²SCAN, unlike the real metal; the moments lower that metal by about 40 meV per Y atom), hcp Zn and diamond Ge.", "DFT often gives a metal weak moments that the real one lacks, so this one's may not be real."]}, "run_times": {"relaxation_and_ground_state": ["The learned potential PET-MAD, first guess at the structure, which DFT may not use (12 atoms): 23 s on 4 vCPUs (Intel Xeon).", "r²SCAN single point, 9 runs: from 5 s (12 atoms, 128 k-points, light settings) to 63 s (12 atoms, 432 k-points, spin-polarised) on 4 vCPUs, summing to 4.5 min.", "r²SCAN relaxation, 2 runs (12 atoms, 6 steps): 18 s (162 k-points) and 51 s (243 k-points, spin-polarised) on 4 vCPUs.", "r²SCAN single point with band energies (12 atoms, 432 k-points, bands at 96 k-points, spin-polarised): 95 s on 4 vCPUs (Intel Xeon 6975P-C).", "Together these used 30 vCPU-minutes."]}}